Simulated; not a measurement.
{"formula": "MnSc2SnO6", "space_group": "R3", "property": "Bader charges", "method": {"name": "r²SCAN+U (U = 1.7 eV on Mn), with Bader's analysis of the density", "program": "our DFT code", "known_error": "In our tests on over 100 crystals, our DFT code's and VASP's mean charges of an element differed by 0.01 e in the median, and by about 0.3 e at most, in perchlorates, where our DFT code's match a calculation with all the electrons."}, "notes": ["A Bader charge is not an oxidation state: in a salt it's usually smaller, and in an alloy it also counts how the atoms share the space.", "Our own script averages the atoms' charges, and gives any maximum of the density on a bond between two like atoms of a non-metal or metalloid to those atoms.", "The values leave out spin–orbit coupling.", "The remaining notes are on the crystal's structure and ground state.", "In our tests on oxides of divalent Mn or Ni, the gap in r²SCAN with a U was mostly too narrow, by up to 1.8 eV.", "r²SCAN+U can choose the wrong magnetic order, or give one to a crystal that really has none."], "structure": {"cell": {"a": 5.352, "c": 14.373}, "sites": [["Mn", "3a", 0, 0, 0], ["Sc", "3a", 0, 0, 0.2164], ["Sc", "3a", 0, 0, 0.7188], ["Sn", "3a", 0, 0, 0.5111], ["O", "9b", 0.0044, 0.3122, 0.1152], ["O", "9b", 0.0486, 0.6811, 0.2781]], "relaxed_in": "r²SCAN+U (U = 1.7 eV on Mn)", "starting_structure": "a calculated one from the Alexandria database"}, "values": {"mean_charges_e": {"Mn": 1.53, "Sc": 2.11, "Sn": 2.51, "O": -1.38}, "mean_basin_volumes_Å3": {"Mn": 10.4, "Sc": 8.5, "Sn": 10.3, "O": 13.5}}, "ground_state": {"method": "r²SCAN+U", "program": "our DFT code", "energy_above_hull_meV_per_atom": 35, "magnetic_order": "antiferromagnetic"}, "run_times": {"this_property": ["Our DFT code, r²SCAN+U single point with Bader charges (20 atoms, 200 k-points, spin-polarised): 92 s on 16 vCPUs (AMD EPYC)."]}}